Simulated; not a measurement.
{"formula": "Mo4O4(PO4)5", "space_group": "Cc", "property": "magnetic ground state among collinear orders", "method": {"name": "r²SCAN+U (U = 2.7 eV on Mo)", "program": "dft", "known_error": "On oxides and halides with a U in our tests, it told rightly whether a magnet has a net moment or is an antiferromagnet in 158 of 184, missed measured ordered moments by 0.3 μB on average, and gave an order to 10 of 11 that really have none. Its competing phases and elements may have used any of our builds. Put on one zero, their energies agreed within 0.13 meV per atom in nine of ten, but about one magnetic run in fifty ended in another state."}, "notes": ["The moments are spins alone, and a site's is that within a sphere whose radius is about 0.4 of its atom's shortest bond. That holds only a third to three quarters of a 4d or 5d ion's spin.", "A label such as Mo3 counts that element's sites, in the structure's order.", "The gap in r²SCAN+U may be too narrow, but a U on Mo or W can also open a gap in a crystal that is really a metal.", "A U can give moments to a compound with one d electron that really has none, as it does the metal SrVO₃, and VO₂, whose ions really pair."], "caution": "Some of these results are doubtful; see the notes after them.", "values": {"magnetic_order": "ferromagnetic", "kind_of_order_is_decided_in_this_method": false, "net_moment_μB_per_formula_unit": 1.0, "magnetisation_T": 0.024, "site_moments_μB": {"Mo3": 0.43, "O15": -0.11}, "list_of_orders": [{"order": "parallel spins", "energy_meV_per_magnetic_atom": 0}, {"order": "spins opposed in all of the Mo3–Mo3 pairs at 8.18 Å and all at 8.30 Å", "energy_meV_per_magnetic_atom": 0.0}, {"order": "spins opposed in none of the Mo3–Mo3 pairs at 8.18 Å and half at 8.30 Å", "energy_meV_per_magnetic_atom": 0.1}, {"order": "spins opposed in all of the Mo3–Mo3 pairs at 8.18 Å and half at 8.30 Å", "energy_meV_per_magnetic_atom": 0.1}]}, "structure": {"cell": {"a": 17.475, "b": 8.352, "c": 15.016, "beta": 119.52}, "sites": [["Mo", "4a", 0, 0.1854, 0], ["Mo", "4a", 0.0597, 0.3045, 0.3285], ["Mo", "4a", 0.2611, 0.3054, 0.8045], ["Mo", "4a", 0.3165, 0.1917, 0.1299], ["P", "4a", 0.1456, 0.3251, 0.9171], ["P", "4a", 0.1588, 0.0988, 0.5653], ["P", "4a", 0.1723, 0.3287, 0.2149], ["P", "4a", 0.4054, 0.0081, 0.8544], ["P", "4a", 0.4128, 0.4883, 0.7745], ["O", "4a", -0.002, 0.0955, 0.2936], ["O", "4a", 0.0676, 0.249, 0.9158], ["O", "4a", 0.0786, 0.0061, 0.0462], ["O", "4a", 0.0906, 0.3107, 0.1066], ["O", "4a", 0.128, 0.4941, 0.3906], ["O", "4a", 0.1354, 0.1962, 0.4705], ["O", "4a", 0.1475, 0.2452, 0.2913], ["O", "4a", 0.1704, 0.2394, 0.8456], ["O", "4a", 0.1816, 0.4939, 0.7375], ["O", "4a", 0.1848, 0.196, 0.6598], ["O", "4a", 0.2265, 0.3253, 0.0281], ["O", "4a", 0.2346, 0.0169, 0.0819], ["O", "4a", 0.2515, 0.2501, 0.2206], ["O", "4a", 0.3232, 0.0872, 0.8413], ["O", "4a", 0.3283, 0.3861, 0.9177], ["O", "4a", 0.3392, 0.3683, 0.742], ["O", "4a", 0.3682, 0.1378, 0.0672], ["O", "4a", 0.39, 0.0755, 0.255], ["O", "4a", 0.3891, 0.3817, 0.1922], ["O", "4a", 0.4284, 0.4271, 0.3733], ["O", "4a", 0.4337, 0.1208, 0.4383], ["O", "4a", 0.4447, 0.3645, 0.5596], ["O", "4a", 0.4819, 0.1266, 0.8849], ["O", "4a", 0.4919, 0.1164, 0.7146]], "relaxed_in": "r²SCAN+U (U = 2.7 eV on Mo)", "starting_structure": "a calculated one from the Materials Project"}, "ground_state": {"method": "r²SCAN+U", "program": "dft", "energy_above_hull_meV_per_atom": 5}, "notes_on_the_results": {"notes": ["By their coarse meshes of k-points, the list's energies can be several meV off.", "The magnetic order is undecided, since the lowest states are too close to rank with confidence. One of them has opposed spins and no net moment, and the values are for another. The spins lie 8.2 Å or more apart and hardly couple, so they would be paramagnetic at all but the lowest temperatures.", "This is the lowest state found from ten collinear starts. The list's distances and energies, per magnetic atom, are from rougher runs with fewer k-points, on the structure relaxed from parallel spins. With the full k-points, and relaxed only where that promised a gain, the best other state lies within 0.1 meV per magnetic atom of it. In the rougher runs, an opposed order at +0.1 meV per magnetic atom has a gap in r²SCAN+U that is 0.05 eV wider than parallel spins'. The list leaves out further states, from +0.1 up. The atoms that count as magnetic here are 1/4 of the Mo.", "The electrons with a U may settle in several states, and this is the lowest that a search found in this cell."]}}